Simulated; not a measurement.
{"property": "binding of a point defect to a dislocation", "host": "AlSb", "host_structure": "zinc-blende", "dislocation": "30° Shockley partial", "burgers_vector": "1/6⟨112⟩, 2.52 Å long", "line": "⟨110⟩", "glide_plane": "{111}", "core": "Al core", "form": "glide set, with its core atoms paired along the line", "defect": "interstitial Zn", "series": ["Interstitials at the 30° Shockley partial (Al core) in AlSb, by defect", "Interstitial Zn at the dislocations of AlSb, by dislocation"], "definition": "The defect's energy in the perfect crystal less that at its best place found at the core, each over the same cell without it, so that a positive value means attraction. The defect is defined by the atoms added and removed, and may take any shape. The main value has the Fermi level at the middle of each method's own gap, and on each side the charge that HSE06 makes stable there, among those found. The cores' own bands keep their filling.", "cell": "A periodic cell of 576 atoms, 17.5 Å long along the line, has two straight dislocations of opposite sign, joined by a ribbon of intrinsic stacking fault. Each lies 21 Å from the nearest other, and the cell was strained to cancel its mean stress, except along the line. The two cores are chemically unlike, and can carry opposite charges, which shifts each one's electrostatic potential. One dislocation takes the defect.", "method": "Plane-wave PAW DFT in our DFT code, at 0 K, with no vibrations or spin–orbit coupling. Every run has a cutoff of 330 eV (the middle of its fade, and below the program's default for many elements), with our DFT code's larger frozen core for Sb, and Gaussian smearing of 0.01 eV. r²SCAN relaxed the structures, at its own lattice. The values in HSE06 and a dielectric-dependent r²SCAN hybrid (9.7% exact exchange, which is 1/ε∞ in r²SCAN) are single points on those. Each supercell's energy follows our DFT code's search for lower electronic states, magnetic ones included. The reference is a perfect supercell of 576 atoms with the same length along the line. Forces are under 0.02 eV/Å, at the k-point (¼, ¼, ¼). Charged cells have Kumagai and Oba's correction, with r²SCAN's static permittivity (a mean of 11.6), and the two cells are aligned by the potential at the atoms farthest from the cores. A charge counts only where our own test finds its carriers bound to the defect, and not spread through the cell or along a core. A carrier that only a hybrid's own relaxation would trap is missed.", "search": "At the core the learned potential PET-MAD made 96 relaxations, from unlike hollows and other places and from random leaps. At each charge of the main search another learned potential relaxed 76 starts. In 104 more in all, the interstitial had changed places with a near atom. DFT relaxed 24 structures: the lowest of those, and at other charges its own lowest and some with a bond opened. The perfect crystal was searched likewise, with 13 in DFT.", "known_errors": "This kind of calculation missed its small check against measurements. In Si, r²SCAN binds neutral O 44% and neutral B 90% more strongly than measured, and neutral Au 53% more weakly, though measurements average over sites. A weaker check of sites, mostly against images of nitride alloys, passed with 9 of 10: in eight cases in GaN, AlN and diamond (four from one experiment) r²SCAN puts the solute on the observed side of the core, as its size alone would, and in GaN it picks the dislocation that gathers more Al, but not the one that gathers more Mg. Binding energies in other hosts, and the charge levels, are unchecked. In 15 repeats, a cell with 1.8 times the atoms changed r²SCAN's binding by 0.025 eV (3%) on average, and by up to 0.08 eV (20%) for a charged dopant in GaAs. In 5, a longer line changed it by 0.016 eV (1%) on average. In 29 random cases, two searches from different seeds, one twice as wide and neither with exchanges of atoms, gave main values within 0.05 eV in 25. For a vacancy and an interstitial in SiC they differed by 0.6 and 0.7 eV (19 and 66%). In 6 cases the energy at some charge differed by over 0.1 eV, so the other charges and the levels are less sure. On 67 bindings in 14 semiconductors, r²SCAN in VASP differed by 0.024 eV (2%) on average, and at most by 0.18 eV (43%), for Cu in InP. That leaves out five in which VASP ended in another spin state, and those in which it gave no value. In 58 tests of r²SCAN, PBEsol and RPBE on small cells, these settings gave forces within 0.5% of those at 600 eV with the default cores.", "charge": {"at_the_core": 0, "in_the_perfect_crystal": 0}, "binding_energy_eV": {"r²SCAN": 0.43, "HSE06": 0.54, "dielectric-dependent r²SCAN hybrid": 0.48}, "by_charge": {"+2": {"r²SCAN at the core": "2 Al + 2 Sb at 2.42–2.81 Å, 0.0 μB", "r²SCAN in the perfect crystal": "4 Sb + 6 Al at 2.72–3.17 Å, 0.0 μB", "binding_eV": {"r²SCAN": 1.24, "HSE06": 1.18}}, "+1": {"r²SCAN at the core": "5 Sb + 5 Al at 3.03–3.64 Å, 1.0 μB", "r²SCAN in the perfect crystal": "4 Al + 6 Sb at 2.74–3.12 Å, 1.0 μB", "binding_eV": {"r²SCAN": 0.66, "HSE06": 0.74}}, "0": {"r²SCAN at the core": "4 Al + 4 Sb at 2.84–3.38 Å, 0.0 μB", "r²SCAN in the perfect crystal": "4 Al + 6 Sb at 2.69–3.15 Å, 0.0 μB", "binding_eV": {"r²SCAN": 0.43, "HSE06": 0.54}}, "−2": {"r²SCAN at the core": "changes the other dislocation's bonds, probably by passing carriers to it", "r²SCAN in the perfect crystal": "leaves electrons in a band"}}, "charge_levels": {"about": "Transitions between the charges that count, in eV above the perfect crystal's valence edge, so with no shallow, hydrogen-like ones. HSE06 has only the charges that r²SCAN makes stable, or nearly so, in or near its gap, at the core or in the crystal. The core's are given only within the window in which the clean core stays neutral, as judged by the clean array's bands and by opening a bond to trap two carriers.", "r²SCAN": {"crystal's_gap": 1.52, "in_the_perfect_crystal": {"+2/+1": 0.16, "+1/0": 0.37}, "window": [0.14, 1.0], "at_the_core": {"+2/0": 0.67}, "binding_eV_with_the_Fermi_level_at_the_window's_ends": [1.24, 0.43]}, "HSE06": {"crystal's_gap": 1.79, "in_the_perfect_crystal": {"+2/+1": 0.38, "+1/0": 0.61}, "window": [0.28, 1.35], "at_the_core": {"+2/+1": 0.81, "+1/0": 0.81}, "binding_eV_with_the_Fermi_level_at_the_window's_ends": [1.18, 0.54]}}, "by_place": {"about": "r²SCAN's binding at each unlike place that it relaxed, with the charge +2 there and in the perfect crystal.", "columns": ["x from the core's middle (Å)", "y", "the clean site's volume (% over the crystal's)", "nearest atoms", "binding (eV)"], "rows": [[-0.1, 0.7, -0.4, "2 Al + 2 Sb at 2.42–2.81 Å", 1.24], [0.5, 0.3, 2.8, "2 Al + 4 Sb at 2.67–3.18 Å", 1.02], [-0.3, 0.3, 2.5, "2 Al + 4 Sb at 2.68–3.21 Å", 0.98], [3.6, 0.3, 1.5, "4 Sb at 2.61–2.79 Å", 0.75], [-0.5, -1.3, 1.3, "3 Al + 3 Sb at 2.53–3.08 Å"]]}, "structures_in_r²SCAN": {"about": "Of the main states. Atoms are given in Å from the guest, with z along the line, and at the core y normal to {111}. The crystal's nearest neighbours are 2.68 Å apart. An interstitial's clean site is the six nearest atoms of the clean cell. A Löwdin charge depends on its basis, and suits only a comparison of the two places.", "clean_core": {"period_ang": 8.74, "in_8.74_ang_of_line": {"rings_of_3_4_5_or_7_atoms": {"5": 3}, "atoms_without_their_four_usual_neighbours": {"Al bonded to 1 Al and 3 Sb": 2}}, "shortest_and_longest_bonds_ang": {"Al–Sb": [2.63, 2.77], "Al–Al": [2.62, 2.62]}, "least_and_greatest_bond_angle_deg": [86, 129]}, "at_the_core": {"ang_from_the_core's_middle": 1.6, "side": "away from the extra half-plane (stretched)", "clean_site's_Voronoi_volume_percent_over_the_crystal's": 5.2, "nearest_atoms": "4 Al + 4 Sb at 2.84–3.38 Å", "host_atoms_that_moved_over_0.3_bonds": 0, "Lowdin_charge_e": 0.69, "moment_added_to_the_cell_muB": 0.0, "atoms": ["Zn 0.00 0.00 0.00", "Al 1.40 -1.65 1.84", "Sb 1.92 0.93 -2.04", "Al -2.36 -1.68 -0.78", "Sb -2.57 0.99 -1.27", "Sb 1.68 0.99 2.40", "Sb -1.12 -2.66 1.50", "Al -0.41 2.12 -2.55", "Al 1.54 -1.71 -2.47", "Al 3.04 1.86 0.24", "Sb 2.77 -2.64 -0.27", "Sb -1.04 -2.52 -2.92", "Al -0.47 2.10 3.65", "Sb -2.76 0.90 3.12", "Al -3.92 1.85 0.89", "Al -2.45 -1.73 3.58"]}, "in_the_perfect_crystal": {"nearest_atoms": "4 Al + 6 Sb at 2.69–3.15 Å", "host_atoms_that_moved_over_0.3_bonds": 0, "Lowdin_charge_e": 0.83, "moment_added_to_the_cell_muB": 0.0, "relaxation_volume_from_the_cell's_pressure_ang3": 11.1, "atoms": ["Zn 0.00 0.00 0.00", "Al 1.27 -0.89 2.20", "Al 0.00 2.70 0.00", "Al -2.54 -0.89 0.00", "Al 1.27 -0.90 -2.20", "Sb 2.56 -1.81 0.00", "Sb -1.29 -1.81 2.22", "Sb -1.28 -1.81 -2.22", "Sb 1.28 1.82 2.22", "Sb 1.28 1.82 -2.22", "Sb -2.57 1.82 0.00"]}}, "run_times": ["r²SCAN relaxation of the host alone in the dipole's cell, with a search for lower electronic states, in our DFT code (576 atoms): 37 s on one H100.", "a search of a defect's sites and shapes, with the learned potential PET-MAD, 2 runs (576 atoms): 280 to 404 s each on 16 vCPUs (AMD EPYC).", "r²SCAN relaxation of the defect in the dipole's cell, with a search for lower electronic states, in our DFT code, 24 runs (577 atoms): 36 to 219 s each on one H100.", "relaxations with a learned potential, and not DFT, 13 runs (577 atoms): 4 to 12 s each on one shared H100.", "r²SCAN relaxation of the host after the guest has left, in the dipole's cell, with a search for lower electronic states, in our DFT code, 2 runs (576 atoms): 59 to 60 s each on one H100.", "HSE06 single point of the defect in the dipole's cell, with a search for lower electronic states, in our DFT code, 3 runs (577 atoms): 64 to 73 s each on one H100.", "HSE06 single point of the host alone in the dipole's cell, with a search for lower electronic states, in our DFT code (576 atoms): 66 s on one H100.", "r²SCAN relaxation of carriers that the clean core traps, in the dipole's cell, with a search for lower electronic states, in our DFT code, 2 runs (576 atoms): 34 to 206 s each on one H100.", "HSE06 single point of carriers that the clean core traps, in the dipole's cell, with a search for lower electronic states, in our DFT code (576 atoms): 61 s on one H100.", "dielectric-dependent r²SCAN hybrid single point of the defect in the dipole's cell, with a search for lower electronic states, in our DFT code (577 atoms): 94 s on one H100.", "dielectric-dependent r²SCAN hybrid single point of the host alone in the dipole's cell, with a search for lower electronic states, in our DFT code (576 atoms): 89 s on one H100.", "r²SCAN relaxation of the host alone in the perfect supercell, with a search for lower electronic states, in our DFT code (576 atoms): 31 s on one H100.", "r²SCAN relaxation of the defect in the perfect supercell, with a search for lower electronic states, in our DFT code, 13 runs (577 atoms): 35 to 204 s each on one H100.", "HSE06 single point of the defect in the perfect supercell, with a search for lower electronic states, in our DFT code, 3 runs (577 atoms): 62 to 64 s each on one H100.", "HSE06 single point of the host alone in the perfect supercell, with a search for lower electronic states, in our DFT code (576 atoms): 67 s on one H100.", "dielectric-dependent r²SCAN hybrid single point of the defect in the perfect supercell, with a search for lower electronic states, in our DFT code (577 atoms): 94 s on one H100.", "dielectric-dependent r²SCAN hybrid single point of the host alone in the perfect supercell, with a search for lower electronic states, in our DFT code (576 atoms): 93 s on one H100."]}